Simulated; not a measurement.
{"formula": "C12H19Cl3O2", "space_group": "P2_1", "property": "band gap", "method": {"name": "HSE06, without phonons or spin–orbit coupling, but for the values that name the coupling", "program": "dft", "known_error": "In our tests on crystals of molecules or rare-gas atoms, HSE06's gap was 2 to 4.6 eV narrower than our G₀W₀'s and 3.8 narrower than one measured band gap, though 0.3 above one edge of absorption."}, "notes": ["HSE06's band edges were sought on its k-mesh, at points where the ground state's bands lie at or near their edges, and where its own levels pointed to a narrower gap. So a place that symmetry doesn't fix is usually taken from those bands, and is only rough.", "Coordinates of k are in the reciprocal axes of the conventional cell."], "values": {"band_gap_eV": 5.97, "gap_type": "indirect, but nearly direct", "valence_top_at": "near k = (0, 0.3, 0.5)", "conduction_bottom_at": "near k = (0.5, 0.25, 0)", "least_direct_gap_eV": 6.0, "least_direct_gap_at": "near k = (0.5, 0.25, 0)", "band_gap_with_spin_orbit_eV": 5.98}, "structure": {"cell": {"a": 9.487, "b": 5.862, "c": 12.893, "beta": 107.02}, "sites": [["C", "2a", 0.0145, -0.0026, 0.265], ["C", "2a", 0.0373, 0.3271, 0.8262], ["C", "2a", 0.1094, 0.1203, 0.7927], ["C", "2a", 0.107, 0.5613, 0.6847], ["C", "2a", 0.1587, 0.3826, 0.0134], ["C", "2a", 0.1753, 0.3517, 0.6467], ["C", "2a", 0.2281, 0.5722, 0.494], ["C", "2a", 0.2309, 0.1875, 0.7427], ["C", "2a", 0.2942, 0.4126, 0.59], ["C", "2a", 0.2945, 0.5, 0.0937], ["C", "2a", 0.345, 0.1971, 0.5441], ["C", "2a", 0.4286, 0.528, 0.6676], ["H", "2a", 0.0223, 0.0264, 0.7336], ["H", "2a", 0.0579, 0.1476, 0.2348], ["H", "2a", 0.0516, 0.7795, 0.1406], ["H", "2a", 0.0612, 0.6785, 0.6172], ["H", "2a", 0.1067, 0.9171, 0.3259], ["H", "2a", 0.0862, 0.2639, 0.5851], ["H", "2a", 0.1304, 0.4954, 0.4373], ["H", "2a", 0.1512, 0.0061, 0.8621], ["H", "2a", 0.1964, 0.7369, 0.5197], ["H", "2a", 0.1932, 0.6551, 0.7448], ["H", "2a", 0.2519, 0.1103, 0.4873], ["H", "2a", 0.2763, 0.0329, 0.7177], ["H", "2a", 0.3086, 0.6057, 0.45], ["H", "2a", 0.321, 0.2679, 0.8054], ["H", "2a", 0.4006, 0.0762, 0.6072], ["H", "2a", 0.4003, 0.6897, 0.6985], ["H", "2a", 0.423, 0.244, 0.4999], ["H", "2a", 0.4816, 0.42, 0.7369], ["H", "2a", 0.5109, 0.5642, 0.6256], ["O", "2a", 0.0832, 0.2478, 0.0432], ["O", "2a", 0.1492, 0.4449, 0.9139], ["Cl", "2a", 0.2926, 0.4577, 0.2289], ["Cl", "2a", 0.2983, 0.7963, 0.0677], ["Cl", "2a", 0.4524, 0.3644, 0.0723]], "relaxed_in": "r²SCAN+rVV10", "starting_structure": "a measured one from the Crystallography Open Database"}, "ground_state": {"method": "r²SCAN+rVV10", "program": "dft", "energy_above_hull_meV_per_atom": 145, "band_gap_eV": 4.74, "magnetic_order": "none"}, "notes_on_the_results": {"notes": ["The gap with spin–orbit coupling is HSE06's, plus the 0.01 eV that the coupling adds to the gap in r²SCAN on this structure.", "The remaining notes are on the crystal's structure and ground state.", "Its volume ends 5% smaller than in the measured structure from which it began. The calculation leaves out thermal and zero-point expansion."]}, "run_times": {"this_property": ["HSE06 single point with band energies (72 atoms, 12 k-points, bands at 10 k-points): 46 s on 32 vCPUs (Intel Xeon).", "r²SCAN single point, 2 runs (72 atoms): 10 s (18 k-points) and 41 s (60 k-points) on 16 vCPUs (Intel Xeon).", "r²SCAN single point with band energies, 3 runs (72 atoms, 18 k-points): from 18 s (bands at 15 k-points) to 37 s (bands at 68 k-points) on 16 vCPUs, summing to 84 s.", "r²SCAN+SOC single point with band energies (72 atoms, 18 k-points, with a search for the band edges over many further k-points): 2.7 min on 16 vCPUs (Intel Xeon).", "Together these used 1.7 vCPU-hours.", "Of these, the runs added for a study of the band edges with spin–orbit coupling (methods run: r²SCAN, r²SCAN+SOC) used 79 vCPU-minutes.", "A calculation may also rest on runs that weren't added for it."]}}